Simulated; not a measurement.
{"material": "amorphous SiO₂/largely crystalline HfO₂ with an oxide layer of 75% Ge and 25% Al", "family": "dipole layers between amorphous silica and largely crystalline hafnia", "design": {"dopant": "Ge", "codopant": "Al", "share": 25}, "added_cations_1e14_per_cm2": {"Al": 1.81, "Ge": 5.44}, "method": "Learned potentials made this structure. NEP89 quenched the two films, and PET-MAD relaxed them, and then, with every mass set to 25 u, melted the middle of the stack at 5000 K, held it at 3200 K for 4.5 ps, cooled it to 1400 K in 9 ps and then to 100 K, and relaxed it. r²SCAN at 500 eV (PAW, Γ point, dipole correction) then relaxed it for up to 12 steps, towards 0.12 eV/Å. Atoms tagged 0 stayed where the potentials put them, and those tagged 2 moved as one body. The undoped stacks' and crystalline oxides' values were calculated beforehand in the DFT code, with the same PAW files. A threshold shift is the vacuum step of a blank, which is the same stack with a layer of HfO₂, less this stack's.", "check_against_measurements": "This method missed its check: for six elements, differences between mean shifts were 0.32 V off, where 0.25 was allowed and predicting no change gives 0.44. That supports a large change's direction, and not its size. The other quantities are unchecked. Measured with Al alone, in other stacks: +40 mV for each 10¹⁴/cm² (Suarez-Segovia et al., IEEE Electron Device Letters), and +0.12 V for 0.56 nm of its oxide (Zheng et al., IEEE Transactions on Electron Devices, 2022). No measured shift was compared for Ge.", "limits": "There is no silicon channel, gate metal or fixed charge, and the layer was put at the interface by hand. The potentials have no explicit long-range electrostatics. PET-MAD's energies favour large dipoles more than r²SCAN's do, so it probably exaggerates differences between layers. The slab's free faces can set its gap. The melt's height is fixed by an assumed volume for each oxide, which the added thickness mostly repeats.", "note": "This is one small glass. Its step scatters from glass to glass by 0.6 to 1.2 V, depending on the layer, so only the mean of many is a prediction. A state's shares are as the DFT code divides it among the atoms, and another division would give other shares.", "zero_of_the_shifts": "The blank only adds HfO₂ to HfO₂, which should shift nothing, yet its vacuum step lies 0.26 ± 0.05 V from that of the stack with no layer, for an unknown cause. So the zero of these shifts is unsure by about that much, and those from the blank were mostly more negative than the measured ones.", "threshold_shift_of_all_cells_V": {"mean": 0.017, "standard_error": 0.077, "cells": 126, "mean_from_the_stack_with_no_layer": 0.277}, "r2SCAN": {"vacuum_step_hafnia_less_silica_eV": -1.48, "slab_gap_eV": 4.252, "highest_filled_state_shares": {"Si": 0.0, "O": 0.96, "Hf": 0.04, "Ge": 0.0, "Al": 0.0}, "lowest_empty_state_shares": {"Si": 0.04, "O": 0.54, "Hf": 0.21, "Ge": 0.19, "Al": 0.01}, "threshold_shift_V": 0.859, "largest_force_left_eV_per_angstrom": 0.735, "dopants": {"Al": {"effective_coordination_number": 4.36, "oxygen_bond_angstrom": 1.803, "share_of_its_oxygens_on_Si": 0.44, "share_of_its_oxygens_on_Hf": 0.44}, "Ge": {"effective_coordination_number": 4.06, "oxygen_bond_angstrom": 1.767, "share_of_its_oxygens_on_Si": 0.57, "share_of_its_oxygens_on_Hf": 0.3}}, "Si_O_Si_bridges": 37, "oxygens_on_one_Si": 22, "O_O_bonds": 0}, "structure_from_the_learned_potentials": {"cell_angstrom": [10.5, 10.5, 29.0], "elements": "Si O O Si Si O O O O Si O O O Si O Si O Si O O O O Si O Si Si Si Si O O Si O O O Si Si Si Si O O O O Si O O O Si O O O O O O O O Si O O O O O O O O O Si O Si O Si O Si O O O Hf O O Hf O Hf Hf Hf O O Hf Hf O Hf O O O Hf O Hf O O O O O Hf Hf O O Hf O Hf O O O O O O Hf Hf O O Hf O O O O O Hf O Hf O O O Hf O Hf O O O Hf Hf O O Hf O O O O Ge O O O Ge O O O Ge O O Ge Al Al O Ge O Ge O O O O O", "tags": "01111010111010101101110001110011001101001000010100111111110111100010000121221121212121122221121111212221221111211112212212112222221221121211212111111111111111111111111", "positions_angstrom": [[6.169, 8.598, 8.442], [9.707, 10.33, 12.313], [9.386, 3.128, 9.667], [8.958, 9.994, 10.927], [5.543, 4.15, 14.944], [3.147, 6.063, 6.683], [2.944, 5.211, 10.687], [7.966, 6.501, 5.939], [5.51, 7.916, 9.8], [7.614, 7.406, 13.374], [6.768, 3.225, 15.427], [3.481, 0.656, 8.102], [5.814, 4.409, 13.35], [1.668, 5.991, 7.373], [6.351, 7.39, 12.394], [1.436, 3.488, 6.074], [3.274, 8.262, 13.626], [3.676, 8.897, 15.079], [7.749, 8.847, 8.633], [9.57, 2.594, 12.16], [5.359, 1.055, 10.122], [2.72, 7.832, 11.085], [9.06, 3.06, 6.419], [9.16, 4.525, 7.064], [2.323, 1.757, 8.29], [8.628, 3.386, 11.095], [5.75, 4.024, 11.781], [2.051, 6.528, 10.442], [2.502, 4.258, 5.06], [5.231, 5.897, 5.283], [8.676, 7.757, 9.365], [7.028, 3.107, 11.254], [0.892, 1.212, 8.812], [1.892, 6.64, 8.852], [6.26, 6.89, 10.826], [0.529, 3.093, 12.676], [6.396, 6.218, 6.426], [3.099, 8.957, 12.184], [6.425, 4.864, 7.364], [9.197, 1.808, 7.453], [7.666, 6.427, 14.62], [5.918, 7.503, 7.282], [6.14, 3.351, 6.787], [2.119, 2.193, 6.738], [5.834, 2.175, 7.856], [2.926, 2.898, 9.28], [3.899, 4.96, 5.71], [1.913, 10.07, 12.319], [10.445, 3.09, 5.479], [4.702, 3.563, 6.038], [1.459, 2.794, 16.173], [1.628, 3.119, 11.492], [0.583, 6.334, 11.067], [0.981, 1.891, 13.656], [5.689, 5.388, 10.888], [2.977, 3.604, 10.742], [4.358, 3.228, 11.495], [9.082, 0.659, 9.842], [7.493, 2.953, 5.904], [9.348, 2.611, 16.129], [7.765, 6.832, 10.296], [9.656, 8.661, 10.277], [0.368, 4.618, 13.292], [9.209, 6.753, 8.27], [0.376, 6.528, 6.452], [5.028, 0.92, 8.521], [7.365, 9.774, 11.196], [9.854, 1.72, 8.935], [5.696, 10.062, 8.021], [9.309, 6.097, 6.822], [1.32, 4.409, 7.433], [0.067, 3.548, 16.63], [7.366, 10.08, 22.122], [8.914, 8.231, 16.314], [2.113, 2.344, 23.887], [5.617, 3.715, 22.412], [7.757, 4.835, 17.523], [7.57, 9.832, 18.728], [3.868, 6.299, 23.515], [2.188, 3.754, 20.307], [2.116, 3.714, 22.414], [4.27, 6.21, 17.36], [9.116, 8.966, 22.415], [5.684, 3.4, 20.273], [5.619, 5.154, 23.938], [7.207, 0.975, 19.768], [0.411, 4.499, 19.838], [7.365, 7.554, 21.93], [0.368, 6.301, 23.515], [0.364, 7.553, 21.93], [9.116, 7.595, 23.888], [5.99, 7.45, 17.597], [1.214, 6.689, 16.098], [5.618, 10.404, 23.938], [3.847, 2.756, 19.551], [3.438, 7.236, 18.887], [8.987, 4.168, 20.321], [9.127, 1.341, 20.084], [2.114, 7.594, 23.89], [10.448, 5.14, 16.238], [2.116, 8.965, 22.416], [7.368, 6.3, 23.514], [3.861, 7.553, 21.931], [7.872, 8.96, 14.01], [0.367, 1.051, 23.512], [0.366, 10.078, 22.124], [9.391, 9.038, 18.207], [5.099, 1.048, 19.609], [1.937, 9.047, 20.24], [0.167, 3.458, 18.243], [0.363, 2.302, 21.928], [0.346, 0.132, 18.084], [9.72, 9.212, 20.156], [0.379, 0.49, 20.144], [7.241, 4.297, 19.341], [9.116, 10.404, 23.938], [3.86, 2.302, 21.929], [2.045, 0.644, 16.94], [0.368, 4.83, 22.125], [2.117, 10.403, 23.939], [2.38, 1.078, 19.983], [5.614, 2.345, 23.884], [3.291, 2.057, 17.65], [6.761, 7.718, 19.498], [2.119, 5.152, 23.94], [3.867, 1.051, 23.513], [9.114, 2.345, 23.884], [3.867, 4.829, 22.125], [5.614, 7.595, 23.886], [9.117, 3.716, 22.412], [10.453, 10.218, 14.826], [7.367, 1.052, 23.511], [3.866, 10.078, 22.125], [0.835, 7.982, 17.648], [3.233, 7.639, 16.067], [5.616, 8.966, 22.414], [3.787, 10.043, 19.707], [7.362, 2.305, 21.928], [7.418, 0.576, 15.857], [7.496, 6.51, 16.607], [9.118, 5.154, 23.938], [0.824, 6.319, 19.561], [7.368, 4.831, 22.122], [8.476, 7.257, 18.562], [10.006, 5.817, 12.287], [2.705, 10.205, 15.33], [7.284, 2.298, 18.213], [9.109, 7.264, 12.714], [0.622, 0.236, 13.256], [3.205, 9.873, 17.892], [4.13, 3.463, 15.212], [6.188, 0.756, 13.138], [5.856, 0.157, 11.546], [5.239, 9.28, 15.098], [0.387, 7.575, 14.525], [7.684, 2.185, 16.437], [6.548, 10.294, 14.559], [3.11, 3.551, 16.617], [4.466, 9.628, 11.722], [1.796, 7.66, 19.148], [4.175, 4.304, 18.116], [9.566, 8.718, 14.762], [5.607, 5.544, 15.87], [6.212, 5.911, 19.751], [2.573, 5.299, 16.533], [5.502, 9.048, 20.316], [8.719, 4.922, 11.565]]}, "structure_after_r2SCAN": {"cell_angstrom": [10.5, 10.5, 29.0], "elements": "Si O O Si Si O O O O Si O O O Si O Si O Si O O O O Si O Si Si Si Si O O Si O O O Si Si Si Si O O O O Si O O O Si O O O O O O O O Si O O O O O O O O O Si O Si O Si O Si O O O Hf O O Hf O Hf Hf Hf O O Hf Hf O Hf O O O Hf O Hf O O O O O Hf Hf O O Hf O Hf O O O O O O Hf Hf O O Hf O O O O O Hf O Hf O O O Hf O Hf O O O Hf Hf O O Hf O O O O Ge O O O Ge O O O Ge O O Ge Al Al O Ge O Ge O O O O O", "tags": "01111010111010101101110001110011001101001000010100111111110111100010000121221121212121122221121111212221221111211112212212112222221221121211212111111111111111111111111", "positions_angstrom": [[6.169, 8.598, 8.442], [9.658, 10.316, 12.278], [9.491, 3.151, 9.69], [8.93, 9.985, 10.891], [5.801, 3.782, 14.891], [3.147, 6.063, 6.683], [2.862, 5.094, 10.721], [7.966, 6.501, 5.939], [5.526, 7.888, 9.787], [7.494, 7.302, 13.436], [7.194, 3.022, 15.242], [3.481, 0.656, 8.102], [5.902, 4.215, 13.324], [1.668, 5.991, 7.373], [6.323, 7.323, 12.368], [1.436, 3.488, 6.074], [3.329, 8.068, 13.534], [3.757, 8.589, 15.026], [7.749, 8.847, 8.633], [9.634, 2.539, 12.161], [5.365, 1.032, 10.128], [2.936, 7.736, 10.963], [9.06, 3.06, 6.419], [9.16, 4.525, 7.064], [2.323, 1.757, 8.29], [8.77, 3.457, 11.135], [5.812, 3.966, 11.732], [2.094, 6.478, 10.445], [2.502, 4.258, 5.06], [5.231, 5.897, 5.283], [8.66, 7.738, 9.371], [7.161, 3.185, 11.187], [0.892, 1.212, 8.812], [1.892, 6.64, 8.852], [6.258, 6.844, 10.798], [0.627, 2.871, 12.697], [6.396, 6.218, 6.426], [3.171, 8.832, 12.126], [6.425, 4.864, 7.364], [9.197, 1.808, 7.453], [7.646, 6.147, 14.514], [5.918, 7.503, 7.282], [6.14, 3.351, 6.787], [2.119, 2.193, 6.738], [5.834, 2.175, 7.856], [2.951, 2.893, 9.256], [3.899, 4.96, 5.71], [1.902, 9.858, 12.193], [10.445, 3.09, 5.479], [4.702, 3.563, 6.038], [1.752, 2.348, 16.192], [1.754, 2.842, 11.539], [0.683, 6.448, 11.252], [0.958, 1.618, 13.675], [5.674, 5.351, 10.883], [3.01, 3.498, 10.757], [4.43, 3.163, 11.451], [9.061, 0.655, 9.813], [7.493, 2.953, 5.904], [9.615, 2.122, 16.117], [7.775, 6.775, 10.301], [9.639, 8.64, 10.279], [0.618, 4.389, 13.357], [9.209, 6.753, 8.27], [0.376, 6.528, 6.452], [5.028, 0.92, 8.521], [7.349, 9.736, 11.156], [9.854, 1.72, 8.935], [5.696, 10.062, 8.021], [9.309, 6.097, 6.822], [1.32, 4.409, 7.433], [0.331, 3.055, 16.634], [7.574, 9.534, 22.067], [9.268, 7.628, 16.087], [2.32, 1.799, 23.832], [5.824, 3.17, 22.357], [7.972, 4.401, 17.482], [7.797, 9.383, 18.619], [4.076, 5.754, 23.46], [2.392, 3.25, 20.269], [2.324, 3.169, 22.36], [4.47, 5.826, 17.3], [9.323, 8.42, 22.36], [5.896, 2.936, 20.215], [5.827, 4.608, 23.883], [7.412, 0.524, 19.646], [0.63, 4.023, 19.805], [7.572, 7.008, 21.876], [0.576, 5.755, 23.46], [0.571, 7.007, 21.875], [9.324, 7.05, 23.833], [6.22, 7.018, 17.554], [1.434, 6.212, 15.966], [5.826, 9.858, 23.883], [4.066, 2.285, 19.512], [3.63, 6.867, 18.816], [9.207, 3.685, 20.274], [9.331, 0.812, 20.042], [2.321, 7.048, 23.835], [10.708, 4.649, 16.265], [2.323, 8.419, 22.361], [7.576, 5.755, 23.459], [4.069, 7.007, 21.876], [7.817, 8.76, 14.096], [0.574, 0.506, 23.458], [0.574, 9.533, 22.069], [9.611, 8.613, 18.001], [5.308, 0.556, 19.597], [2.128, 8.572, 20.185], [0.416, 2.917, 18.246], [0.57, 1.757, 21.873], [0.559, -0.319, 18.001], [9.965, 8.687, 19.974], [0.585, -0.034, 20.075], [7.458, 3.855, 19.301], [9.324, 9.858, 23.883], [4.067, 1.757, 21.874], [2.308, 0.255, 17.017], [0.576, 4.284, 22.07], [2.325, 9.857, 23.884], [2.585, 0.581, 19.84], [5.821, 1.8, 23.829], [3.642, 1.635, 17.617], [7.054, 7.282, 19.431], [2.327, 4.607, 23.885], [4.074, 0.506, 23.458], [9.321, 1.8, 23.829], [4.074, 4.283, 22.07], [5.822, 7.05, 23.831], [9.324, 3.171, 22.357], [10.643, 9.57, 14.613], [7.575, 0.506, 23.456], [4.073, 9.533, 22.07], [1.052, 7.52, 17.542], [3.392, 7.251, 15.944], [5.823, 8.421, 22.359], [4.026, 9.517, 19.654], [7.569, 1.759, 21.873], [7.447, 0.3, 15.899], [7.707, 6.071, 16.535], [9.325, 4.608, 23.883], [1.046, 5.828, 19.457], [7.575, 4.286, 22.067], [8.714, 6.831, 18.386], [10.288, 5.77, 12.561], [2.752, 9.852, 15.342], [7.484, 1.912, 18.16], [9.151, 7.257, 12.882], [0.63, -0.016, 13.174], [3.513, 9.429, 17.825], [4.499, 2.936, 15.255], [6.248, 0.653, 13.176], [5.874, 0.137, 11.562], [5.287, 9.049, 15.046], [0.6, 6.813, 14.226], [7.895, 1.894, 16.369], [6.613, 10.081, 14.549], [3.406, 3.13, 16.599], [4.496, 9.614, 11.737], [1.961, 7.215, 19.061], [4.333, 3.941, 18.108], [9.776, 8.079, 14.442], [5.801, 5.126, 15.875], [6.472, 5.488, 19.696], [2.843, 4.871, 16.37], [5.741, 8.542, 20.257], [8.964, 4.959, 11.726]]}, "run_times": ["melt and quench of 2 cells with the learned potential PET-MAD, 64 runs (167 atoms): 1,915 to 5,042 s each on 4 vCPUs (AMD EPYC, Intel Xeon).", "r²SCAN relaxation, 128 runs (167 atoms): 102 to 1,306 s each on 16 vCPUs (AMD EPYC, Intel Xeon).", "HSE06 single point, 4 runs (167 atoms): 376 to 426 s each on 16 vCPUs (AMD EPYC)."]}